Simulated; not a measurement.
{"formula": "Zn2MnTaO6", "space_group": "P1", "property": "piezoelectric response", "method": {"name": "r²SCAN+U (U = 1.7 eV on Mn), from the Berry phases and stresses of strained cells, the Born charges and the vibrations at Γ, at 0 K, with those charges from Berry phases, and with the electronic permittivity in HSE06, in its magnetic order", "program": "dft", "known_error": "In our tests of r²SCAN on three crystals like wurtzite, d₃₃ was 2 to 20% from the measured one, and a soft crystal's coefficients, or those whose electrons' and atoms' parts largely cancel, can be much further off; none of those tests was on a magnet."}, "notes": ["The coefficients are the independent ones of one domain, in Voigt's notation, with x along a and y in the plane of a and b. e is for a held strain, and d for a free crystal. Both change sign in the inverted crystal.", "The values leave out spin–orbit coupling.", "The remaining notes are on the crystal's structure and ground state.", "In our tests on oxides, the gap in r²SCAN with a U missed measured ones by 0.5 eV on average, and was about as often too wide as too narrow.", "r²SCAN+U can choose the wrong magnetic order, or give one to a crystal that really has none."], "caution": "Some of these results are doubtful; see the notes after them.", "structure": {"cell": {"a": 5.063, "b": 5.193, "c": 5.382, "alpha": 63.14, "beta": 89.75, "gamma": 61.9}, "sites": [["Zn", "1a", 0, 0, 0], ["Zn", "1a", 0.499, 0.017, 0.459], ["Mn", "1a", 0.7733, 0.4603, 0.3181], ["Ta", "1a", 0.2698, 0.4644, 0.8115], ["O", "1a", 0.0275, 0.5798, 0.0883], ["O", "1a", 0.1905, 0.9177, 0.6325], ["O", "1a", 0.3734, 0.9916, 0.0978], ["O", "1a", 0.5442, 0.3076, 0.587], ["O", "1a", 0.6637, 0.2978, 0.1038], ["O", "1a", 0.8992, 0.5745, 0.58]], "relaxed_in": "r²SCAN+U (U = 1.7 eV on Mn)", "starting_structure": "a calculated one from the Alexandria database"}, "values": {"largest_longitudinal_e_C_per_m2": 1.01, "largest_longitudinal_d_pC_per_N": 7.4, "largest_shear_d_pC_per_N": 12.2, "size_of_hydrostatic_d_pC_per_N": 1.2, "largest_longitudinal_g_mV_m_per_N": 23.4, "largest_thickness_coupling_k2_percent": 1.3, "largest_shear_thickness_coupling_k2_percent": 4.0, "largest_clamped_film_e31f_C_per_m2": 1.57, "largest_harvesting_figure_GPa": 7.9, "e_C_per_m2": {"e11": 0.25, "e12": -0.15, "e13": -0.27, "e14": -0.11, "e15": 0.03, "e16": -0.03, "e21": -0.4, "e22": 0.06, "e23": 0.23, "e24": 0.07, "e25": -0.24, "e26": -0.14, "e31": 0.99, "e32": 0.77, "e33": -0.93, "e34": -0.37, "e35": -0.17, "e36": -0.11}, "d_pC_per_N": {"d11": 1.9, "d12": -0.9, "d13": -1.5, "d14": -1.1, "d15": 0.2, "d16": -0.6, "d21": -2.3, "d22": 0.9, "d23": 1.5, "d24": 0.4, "d25": -2.9, "d26": -1.1, "d31": 4.3, "d32": 3.6, "d33": -6.8, "d34": -5.2, "d35": -2.6, "d36": -2.4}}, "ground_state": {"method": "r²SCAN+U", "program": "dft", "energy_above_hull_meV_per_atom": 56, "magnetic_order": "antiferromagnetic"}, "notes_on_the_results": {"notes": ["Those differ slightly, which adds to the error of any difference between the runs, and can by itself fail a check.", "Perturbation theory here doesn't take r²SCAN with spin, so the electronic permittivity, on which k² and g rest in part, is HSE06's. The field's k-mesh was a little too coarse. So HSE06's response is corrected by half of the change that PBEsol+U shows from that mesh to a converged one, since HSE06's electronic permittivity changed by about that share in our tests. Uncorrected, the mean electronic permittivity is 4.76. In our tests HSE06's electronic permittivity was 5% below the measured one in MnO, and 7 to 25% below PBEsol+U's in four oxides.", "Elastic constants, with the atoms free and no field: C₁₁ = 337, C₁₂ = 159, C₁₃ = 137, C₂₂ = 271, C₂₃ = 111, C₃₃ = 266, C₄₄ = 67.5, C₅₅ = 82.1 and C₆₆ = 90.5 GPa, among others.", "The longitudinal e is largest in size along (x, y, z) = (0.14, 0.14, 0.98), at −1.01 C/m². Of that, −0.06 comes from the electrons with the atoms held, and −0.95 from the atoms' shifts, to which the vibration at 121 cm⁻¹ (60% Zn and 32% O, by kinetic energy) gives −0.64.", "A plate's most nearly longitudinal thickness vibration has a coupling k² of up to 1.3%, with the plate's normal along (x, y, z) = (0.15, 0.05, 0.99). Along it, the static permittivity with the cell held is 34.8, and the stiffness against stretching is 264 GPa. A shear thickness vibration's k² is up to 4.0%, with the normal along (x, y, z) = (0.62, −0.15, 0.77). Its motion is along (x, y, z) = (−0.62, 0.48, 0.62), with an e of 0.98 C/m² in size and a stiffness at zero field of 79.7 GPa. The static permittivity along that normal is 32.6.", "In a film that its substrate holds in the plane, the transverse coefficient e₃₁,f, which is the charge on its faces for a stretch in the plane, is up to 1.57 C/m² in size, with the film's normal along (x, y, z) = (0.14, 0.00, 0.99). With that normal, e₃₁,f is +1.57 C/m² for a stretch along (x, y, z) = (0.98, −0.14, −0.14), against +1.20 for one across that. Of the +1.57, +0.11 comes from the electrons with the atoms held, and +1.46 from the atoms' shifts, to which the vibration at 121 cm⁻¹ (60% Zn and 32% O, by kinetic energy) gives +0.99. The harvesting figure e₃₁,f²/ε is up to 7.9 GPa, with the normal along (x, y, z) = (0.13, 0.00, 0.99), where the film's relative permittivity is 35.4.", "In size, the largest longitudinal d is 7.4 pC/N, along (x, y, z) = (0.16, 0.16, 0.98). The largest voltage coefficient g of a plate with electrodes on its faces, which is d over the free crystal's permittivity, both along its normal, is 23.4 mV m/N, along (x, y, z) = (0.16, 0.21, 0.96). The largest shear coefficient of any cut is 12.2 pC/N in size, with the field along (x, y, z) = (0.54, −0.25, 0.81), and the shear in a plane that contains the field. The hydrostatic coefficient, which is the polarisation that an equal pressure on all sides gives, is 1.2 pC/N in size.", "For comparison, the crystal was relaxed again and calculated wholly in PBEsol, with a U of 3.9 eV on Mn. Its volume there is 0.2% smaller. Its gap on the k-mesh is then 1.23 eV. That gives a largest longitudinal e of 0.97 C/m² and d of 8.3 pC/N. That relaxation, and any run in PBEsol with phonons or Berry phases, count in this record's times, but not in its values."]}, "run_times": {"this_property": ["r²SCAN+U finite-difference Γ-point phonons with their ground state (20 atoms, 72 k-points, spin-polarised): 29 min on 16 vCPUs (Intel Xeon).", "r²SCAN+U single point with Berry-phase polarisation, 74 runs (20 atoms, spin-polarised): from 32 s (210 k-points) to 3.0 min (144 k-points) on 16 vCPUs, summing to 70 min.", "HSE06 single point (20 atoms, 24 k-points, spin-polarised): 5.3 min on 16 vCPUs (Intel Xeon).", "HSE06 DFPT permittivity and Born charges with their ground state (20 atoms, 24 k-points, spin-polarised): 27 min on 32 vCPUs (Intel Xeon).", "PBEsol+U single point, 6 runs (20 atoms, spin-polarised): from 10 s (24 k-points, light settings) to 49 s (48 k-points) on 4 vCPUs (Intel Xeon), summing to 2.1 min.", "PBEsol+U single point, 2 runs (20 atoms, 192 k-points, spin-polarised): 47 to 61 s each on 16 vCPUs (Intel Xeon).", "PBEsol+U search for the lowest filling of the orbitals, 3 runs (20 atoms, 12 k-points, spin-polarised, light settings): 6 to 14 s each on 4 vCPUs (Intel Xeon), summing to 27 s.", "PBEsol+U single point with band energies, 4 runs (20 atoms, 192 k-points, spin-polarised): from 45 s (bands at 29 k-points) to 3.0 min (bands at 154 k-points) on 16 vCPUs, summing to 6.6 min.", "PBEsol+U DFPT permittivity and Born charges with their ground state (20 atoms, 24 k-points, spin-polarised): 2.2 min on 16 vCPUs (Intel Xeon).", "PBEsol+U DFPT permittivity and Born charges with their ground state (20 atoms, 108 k-points, further k-points of its own for the field's response, spin-polarised): 2.6 min on 16 vCPUs (Intel Xeon).", "PBEsol+U relaxation (20 atoms, 48 k-points, spin-polarised, 7 steps): 35 s on 16 vCPUs (Intel Xeon).", "PBEsol+U DFPT Γ-point phonons, permittivity and Born charges with their ground state (20 atoms, 108 k-points, further k-points of its own for the field's response, spin-polarised): 10 min on 16 vCPUs (Intel Xeon).", "PBEsol+U single point with Berry-phase polarisation, 13 runs (20 atoms, 210 k-points, spin-polarised): 39 to 87 s each on 16 vCPUs, summing to 13 min.", "Together these used 53 vCPU-hours."]}}